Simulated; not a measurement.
{"material": "amorphous B₃₈Si₃₇Al₂₅ oxynitride with 36% N", "family": "silicate glasses and oxynitrides", "design": {"base": "Al", "second": "Si", "second_percent": 37, "third": "B", "third_percent": 38, "fourth": null, "fourth_percent": 0, "nitrogen": 36}, "nominal_atomic_percent": {"Al": 10.3, "B": 15.65, "N": 21.17, "O": 37.64, "Si": 15.24}, "method": "One cell of this glass, which learned potentials quenched from the melt and DFT then relaxed. One cell's values scatter about the glass's. Springs kept the hot anions from pairing. So fast a quench leaves more disorder than a real glass has, and the composition may really crystallise or unmix. VASP then calculated the cells in r²SCAN+rVV10 at one k-point, without spin. A cell counts as relaxed if no force is over 0.15 eV/Å. A learned potential proposes how the ions follow a strain or a field, and directions in which it slides are pinned. That can leave one cell's modulus a fifth too high. The moduli are Voigt's averages, an upper bound. Neighbours are counted within 1.32 times the cation's usual distance to its three nearest anions, and their means are over the cations. The mean bond length averages each kind of bond's median. The formation energy is from the elements' crystals and molecules, whose runs had their own cutoff and k-meshes, with no correction. The electrons' responses are plain r²SCAN's. The spectrum is of independent electrons on a finer mesh, with the empty bands raised by HSE06's shift. Tauc's line is fitted where α is 30,000 to 200,000 per cm, and no gap is given where it ends well below the cells' lowest transitions. The index is at 633 nm, from ε∞ in a finite field, with that spectrum's dispersion.", "check_against_measurements": {"summary": "Against measurements on dense films and bulk glasses of oxides and oxynitrides, this method's mean error, and its root-mean-square error in a change, were: density 1% low and 5% (45 cases); Young's modulus 18% low and 21% (29 cases); index 1% high and 3% (34 cases); dielectric constant κ 3% low and 37% (76 cases); Tauc gap 13% low and 23% (31 cases, and 1 with no value). Over amorphous materials of all sorts, they were 1% high and 2% for 50 bond lengths, and 1% high and 13% for 53 coordination numbers. No formation energy or thermal conductivity was compared.", "properties": {"density": {"bar": "met", "least_change_taken_as_resolved": "12%"}, "Young's modulus": {"bar": "missed, with an error in a change of 21% (23% among films), against a bar of 11% and 64% for predicting no change", "least_change_taken_as_resolved": "26%"}, "refractive index": {"bar": "missed, with an error in a change of 4.1% among films, against a bar of 3.5% and 19% for predicting no change", "least_change_taken_as_resolved": "7%"}, "dielectric constant κ": {"bar": "missed, with an error in a change of 37% (45% among films), against a bar of 15% and 90% for predicting no change", "least_change_taken_as_resolved": "45%"}, "Tauc gap": {"bar": "missed, with an error in a change of 23%, against a bar of 9% and 39% for predicting no change", "least_change_taken_as_resolved": "26%"}, "mean bond length": {"bar": "missed, with an error in a change of 2.7% among films, against a bar of 2% and 22% for predicting no change", "least_change_taken_as_resolved": "4%"}, "mean coordination number": {"bar": "missed, with an error in a change of 13% (15% among films), against a bar of 10% and 69% for predicting no change", "least_change_taken_as_resolved": "17%"}}}, "caution": "Some of these results are doubtful; see the notes after them.", "atoms_in_the_cell": {"Al": 10, "B": 15, "N": 21, "O": 36, "Si": 15}, "density_g_per_cm3": 2.525, "youngs_modulus_gpa": 117.721, "mean_coordination": 3.7, "mean_bond_length_angstrom": 1.641, "formation_energy_ev_per_atom": -2.112, "static_dielectric_constant": 6.109, "refractive_index": 1.702, "tauc_gap_ev": 5.311, "bulk_modulus_gpa": 85.715, "shear_modulus_gpa": 46.307, "electronic_dielectric_constant": 2.841, "hse06_gap_between_levels_at_gamma_ev": 4.379, "failures": [], "structure_from_the_learned_potential": {"cubic_cell_side_angstrom": 10.428, "positions_angstrom": {"Al": [[7.497, 0.89, 1.797], [6.114, 2.282, 6.774], [0.788, 1.263, 6.109], [9.838, 4.633, 9.848], [10.11, 8.84, 5.75], [2.303, 4.967, 0.455], [4.436, 4.471, 7.396], [10.061, 2.302, 3.128], [9.765, 5.223, 4.679], [0.386, 7.438, 9.019]], "B": [[7.344, 2.174, 4.046], [0.758, 2.708, 0.868], [4.923, 6.07, 9.491], [1.935, 5.516, 8.457], [1.791, 6.926, 5.439], [1.687, 5.612, 3.332], [9.632, 2.362, 8.123], [4.06, 2.983, 5.025], [7.623, 2.954, 9.594], [8.61, 7.093, 7.354], [7.201, 8.829, 6.303], [6.177, 7.023, 7.641], [10.371, 10.309, 8.22], [9.006, 0.988, 10.151], [0.764, 10.384, 3.906]], "N": [[7.426, 6.346, 7.613], [6.674, 3.942, 10.331], [4.086, 2.82, 6.448], [2.517, 0.582, 5.75], [2.045, 10.293, 3.176], [1.008, 5.487, 9.559], [8.728, 3.514, 8.611], [4.822, 6.45, 8.0], [6.23, 4.023, 7.228], [3.567, 8.989, 8.093], [6.172, 8.442, 7.238], [4.449, 2.363, 9.695], [4.057, 5.086, 10.059], [0.576, 1.564, 1.66], [1.194, 5.937, 4.587], [2.566, 0.222, 0.177], [2.091, 5.389, 2.131], [0.815, 9.303, 8.747], [3.988, 1.957, 3.978], [2.532, 1.136, 8.316], [9.684, 1.026, 8.886]], "O": [[6.657, 10.207, 2.792], [4.504, 3.582, 1.697], [1.994, 2.985, 0.132], [8.497, 8.169, 2.051], [2.678, 4.658, 7.759], [4.519, 4.149, 4.428], [8.84, 4.69, 6.105], [0.513, 9.255, 1.375], [4.518, 9.685, 4.279], [7.006, 9.663, 5.297], [8.392, 1.636, 3.216], [6.071, 1.284, 0.916], [10.299, 9.425, 4.142], [8.733, 6.522, 4.071], [10.276, 3.665, 0.793], [8.628, 5.717, 10.322], [6.831, 1.894, 8.757], [7.128, 1.967, 5.355], [9.833, 6.794, 7.709], [0.036, 2.507, 7.082], [8.321, 2.08, 0.183], [7.095, 5.876, 2.006], [2.119, 6.915, 8.254], [1.066, 7.905, 6.012], [3.168, 6.955, 5.875], [9.512, 7.998, 10.051], [8.49, 8.277, 6.492], [9.987, 3.858, 3.698], [5.057, 0.612, 7.061], [6.4, 7.765, 3.658], [6.506, 2.873, 3.206], [10.223, 10.326, 6.798], [5.588, 10.109, 9.38], [8.707, 10.358, 0.638], [0.379, 1.255, 4.398], [6.048, 6.538, 10.107]], "Si": [[4.921, 3.151, 3.158], [5.134, 9.6, 7.926], [3.422, 7.412, 7.41], [3.312, 0.384, 4.214], [7.789, 4.63, 7.298], [7.164, 5.529, 0.423], [5.738, 1.231, 9.821], [6.079, 9.332, 3.941], [2.886, 1.768, 9.873], [9.446, 8.823, 0.946], [2.339, 9.937, 8.962], [3.46, 1.306, 6.909], [1.505, 0.109, 1.554], [7.717, 7.048, 2.967], [4.999, 3.746, 0.157]]}}, "structure_relaxed_by_dft": {"cubic_cell_side_angstrom": 10.426, "positions_angstrom": {"Al": [[7.493, 0.923, 1.787], [6.124, 2.278, 6.8], [0.781, 1.269, 6.107], [9.832, 4.636, 9.844], [10.102, 8.838, 5.755], [2.294, 4.949, 0.452], [4.445, 4.49, 7.351], [10.062, 2.301, 3.136], [9.769, 5.224, 4.678], [0.397, 7.439, 9.007]], "B": [[7.342, 2.173, 4.056], [0.751, 2.705, 0.873], [4.919, 6.07, 9.493], [1.939, 5.51, 8.451], [1.789, 6.922, 5.429], [1.68, 5.591, 3.335], [9.627, 2.364, 8.13], [4.059, 2.984, 5.03], [7.612, 2.964, 9.601], [8.621, 7.089, 7.354], [7.203, 8.829, 6.307], [6.185, 7.024, 7.646], [10.365, 10.311, 8.227], [9.004, 0.985, 10.161], [0.764, 10.373, 3.904]], "N": [[7.436, 6.349, 7.613], [6.666, 3.949, 10.327], [4.09, 2.819, 6.451], [2.515, 0.582, 5.747], [2.048, 10.289, 3.175], [1.01, 5.467, 9.547], [8.721, 3.516, 8.618], [4.828, 6.452, 7.995], [6.235, 4.036, 7.208], [3.566, 8.99, 8.092], [6.177, 8.444, 7.242], [4.443, 2.37, 9.688], [4.046, 5.107, 10.084], [0.582, 1.56, 1.663], [1.193, 5.917, 4.595], [2.568, 0.222, 0.179], [2.068, 5.358, 2.13], [0.818, 9.302, 8.734], [3.976, 1.961, 3.975], [2.529, 1.14, 8.314], [9.684, 1.029, 8.897]], "O": [[6.677, 10.224, 2.793], [4.49, 3.565, 1.691], [1.998, 2.984, 0.138], [8.502, 8.151, 2.046], [2.691, 4.662, 7.743], [4.517, 4.156, 4.423], [8.87, 4.693, 6.117], [0.506, 9.258, 1.373], [4.527, 9.693, 4.272], [7.011, 9.655, 5.292], [8.394, 1.647, 3.215], [6.05, 1.285, 0.921], [10.298, 9.417, 4.147], [8.727, 6.522, 4.088], [10.26, 3.653, 0.779], [8.629, 5.722, 10.325], [6.82, 1.899, 8.743], [7.123, 1.965, 5.365], [9.846, 6.782, 7.707], [0.044, 2.507, 7.095], [8.301, 2.07, 0.195], [7.097, 5.867, 2.014], [2.131, 6.919, 8.272], [1.068, 7.907, 5.999], [3.17, 6.951, 5.871], [9.508, 8.005, 10.029], [8.498, 8.28, 6.501], [9.993, 3.866, 3.687], [5.057, 0.616, 7.06], [6.4, 7.77, 3.651], [6.498, 2.863, 3.207], [10.22, 10.325, 6.8], [5.584, 10.111, 9.38], [8.702, 10.349, 0.644], [0.381, 1.255, 4.397], [6.05, 6.535, 10.106]], "Si": [[4.91, 3.148, 3.154], [5.134, 9.599, 7.926], [3.424, 7.412, 7.407], [3.312, 0.383, 4.212], [7.797, 4.635, 7.296], [7.163, 5.532, 0.426], [5.728, 1.234, 9.819], [6.088, 9.341, 3.932], [2.886, 1.768, 9.87], [9.439, 8.817, 0.939], [2.334, 9.939, 8.961], [3.456, 1.31, 6.905], [1.513, 0.102, 1.557], [7.715, 7.043, 2.972], [4.988, 3.755, 0.157]]}}, "notes_on_the_results": {"known_limit": "Over the 6 cells of amorphous B₃₈Si₃₇Al₂₅ oxynitride with 36% N, 6 of the 94 B atoms have only two neighbours. The learned potential's fast quench often leaves such atoms, so boron's coordination here, and the properties that depend on it, needn't be a real glass's."}, "run_times": ["melt and quench on the learned potential PET-MAD-S 1.6 (with VASP's single points, to correct its pressure), 6 runs (97 to 102 atoms): 5,104 to 5,882 s each on 4 vCPUs (AMD EPYC).", "r²SCAN+rVV10 relaxation in VASP, 6 runs (97 to 102 atoms): 255 to 759 s each on 16 vCPUs (AMD EPYC).", "r²SCAN response to a field in VASP, 4 runs (97 to 102 atoms): 731 to 1,275 s each on 16 vCPUs (AMD EPYC, Intel Xeon).", "r²SCAN+rVV10 force constants in VASP, 4 runs (97 to 102 atoms): 317 to 476 s each on 16 vCPUs (AMD EPYC, Intel Xeon).", "r²SCAN+rVV10 elastic constants in VASP, 6 runs (97 to 102 atoms): 609 to 810 s each on 16 vCPUs (AMD EPYC, Intel Xeon).", "HSE06 levels in VASP, 4 runs (97 to 102 atoms): 97 to 142 s each on 16 vCPUs (AMD EPYC, Intel Xeon).", "r²SCAN optical spectrum in VASP, 4 runs (97 to 102 atoms): 337 to 486 s each on 16 vCPUs (AMD EPYC, Intel Xeon)."]}